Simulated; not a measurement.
{"formula": "LuPO4", "space_group": "I4_1/amd", "property": "relaxed structure and ground state", "method": {"name": "r²SCAN", "program": "dft", "in_general": "The crystal is relaxed with density functional theory in a plane-wave PAW code, using r²SCAN, a meta-GGA functional, with spin. DFT starts from a learned potential's guess (PET-MAD or PET-OMat) where that lies near the starting structure, and from the starting structure too where the guess goes far. A few collinear magnetic orders are tried wherever a moment survives, and the relaxation keeps the starting symmetry unless such an order lowers it. All this is at 0 K, for perfectly ordered crystals, without zero-point energy, spin–orbit coupling, a Hubbard U or long-range dispersion forces."}, "structure": {"origin_choice": 2, "cell": {"a": 6.796, "c": 5.955}, "sites": [["Lu", "4a", 0, 0.75, 0.125], ["P", "4b", 0, 0.25, 0.375], ["O", "16h", 0, 0.0733, 0.213]], "relaxed_in": "r²SCAN", "starting_structure": "a measured one from the Crystallography Open Database", "before_relaxation": {"space_group": "I4_1/amd", "origin_choice": 2, "cell": {"a": 6.79, "c": 5.956}, "sites": [["Lu", "4a", 0, 0.75, 0.125], ["P", "4b", 0, 0.25, 0.375], ["O", "16h", 0, 0.0723, 0.2163]]}}, "values": {"volume_Å3_per_atom": 11.46, "density_g_per_cm3": 6.52, "formation_energy_eV_per_atom": -3.261, "cohesive_energy_eV_per_atom": 6.44, "band_gap_eV": 6.87, "least_direct_gap_eV": 6.87, "magnetic_order": "none"}, "measured": ["Measured at 298 K: a = 6.790 Å and c = 5.956 Å (Patwe et al., American Mineralogist, 2009; COD 9013507). The relaxed volume is 0.2% larger. In the measured cell, the relaxed fractional coordinates put every atom within 0.03 Å of its measured place."], "notes_on_the_results": {"notes": ["Relaxed LuPO₄: space group I4_1/amd, 12 atoms in the primitive cell, 11.46 Å³ per atom, 6.52 g/cm³", "Neighbours: Lu has 8 O (4 at 2.26 and 4 at 2.34 Å) [distorted LuO₈ triangular dodecahedron]. P has 4 O at 1.54 Å. O has 1 P at 1.54 Å and 2 Lu at 2.26 and 2.34 Å. The shortest Lu–Lu distance is 3.71 Å.", "Formation energy: −3.261 eV per atom, from hcp Lu (space group P6_3/mmc, ferromagnetic in r²SCAN, unlike the real metal; the moments lower it by about 25 meV per atom), black P (space group Cmce; measured enthalpies usually start from red P or else from white P, which lies higher) and O₂ molecules.", "Magnetism: no moments survive from a start with parallel spins.", "Band gap (r²SCAN): 6.87 eV, direct, at Γ."]}, "run_times": {"this_calculation": ["r²SCAN single point, 2 runs (12 atoms): 9 s (4×4×4 k-mesh, spin-polarised) and 9 s (256 k-points) on 4 vCPUs (AMD EPYC).", "r²SCAN relaxation (12 atoms, 4×4×4 k-mesh, 5 steps): 8 s on 4 vCPUs (AMD EPYC).", "r²SCAN single point with band energies, 2 runs (12 atoms, 4×4×4 k-mesh): 6 s (bands at 3 k-points) and 9 s (bands at 50 k-points) on 4 vCPUs (AMD EPYC).", "Together these used 2.7 vCPU-minutes."]}}